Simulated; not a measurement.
{"formula": "Au2ZrGa", "space_group": "I4/mmm", "property": "Bader charges", "method": {"name": "r²SCAN, with Bader's analysis of the density", "program": "our DFT code", "known_error": "In our tests on over 100 crystals, our DFT code's and VASP's mean charges of an element differed by 0.01 e in the median, and by about 0.3 e at most, in perchlorates, where our DFT code's match a calculation with all the electrons."}, "notes": ["A Bader charge is not an oxidation state: in a salt it's usually smaller, and in an alloy it also counts how the atoms share the space.", "Our own script averages the atoms' charges, and gives any maximum of the density on a bond between two like atoms of a non-metal or metalloid to those atoms.", "Electrons between the atoms, as in an electride, count as an atom's unless the density has a maximum there.", "The values leave out spin–orbit coupling."], "values": {"mean_charges_e": {"Au": -0.92, "Zr": 1.74, "Ga": 0.11}, "mean_basin_volumes_Å3": {"Au": 21.7, "Zr": 13.6, "Ga": 15.6}}, "structure": {"cell": {"a": 4.3, "c": 7.859}, "sites": [["Au", "4d", 0, 0.5, 0.25], ["Zr", "2a", 0, 0, 0], ["Ga", "2b", 0, 0, 0.5]], "relaxed_in": "r²SCAN", "starting_structure": "a calculated one from the Alexandria database"}, "ground_state": {"method": "r²SCAN", "program": "our DFT code", "energy_above_hull_meV_per_atom": 90, "magnetic_order": "none"}, "run_times": {"this_property": ["Our DFT code, r²SCAN single point with Bader charges (4 atoms, 3,456 k-points): 27 s on 4 vCPUs (Intel Xeon)."]}}